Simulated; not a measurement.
{"formula": "C8H20I4N2Pb", "space_group": "P2_1/c", "property": "Bader charges", "method": {"name": "r²SCAN+rVV10, with Bader's analysis of the density", "program": "our DFT code", "known_error": "In our tests on over 100 crystals, our DFT code's and VASP's mean charges of an element differed by 0.01 e in the median, and by about 0.3 e at most, in perchlorates, where our DFT code's match a calculation with all the electrons."}, "notes": ["Sites are numbered by element in the order of the structure's list, and are given only where an element's atoms differ by 0.05 e or more.", "A Bader charge is not an oxidation state: in a salt it's usually smaller, and in an alloy it also counts how the atoms share the space.", "Our own script averages the atoms' charges, and gives any maximum of the density on a bond between two like atoms of a non-metal or metalloid to those atoms.", "The values leave out spin–orbit coupling.", "The remaining notes are on the crystal's structure and ground state.", "Without spin–orbit coupling, the gap in r²SCAN+rVV10 of a halide of Tl or Pb is typically about 10% too narrow.", "With spin–orbit coupling a gap in r²SCAN+rVV10 is usually too narrow, so it needn't be nearer the real one than the gap without."], "caution": "The crystal's structure or ground state is in some doubt; see the notes after the results.", "values": {"mean_charges_e": {"N": -1.12, "H": 0.15, "Pb": 1.0, "C": 0.09, "I": -0.61}, "charges_of_unlike_sites_e": {"H1": 0.46, "H2": 0.46, "H3": 0.06, "H4": 0.46, "H5": 0.06, "H6": 0.0, "H7": 0.01, "H8": -0.01, "H9": 0.0, "H10": 0.0, "C1": 0.27, "C2": 0.05, "C3": 0.02, "C4": 0.01}, "mean_basin_volumes_Å3": {"N": 12.3, "H": 6.4, "Pb": 26.3, "C": 7.9, "I": 52.5}}, "structure": {"cell": {"a": 12.09, "b": 8.662, "c": 8.779, "beta": 96.49}, "sites": [["N", "4e", 0.2113, 0.0814, 0.624], ["H", "4e", 0.1275, 0.0608, 0.6184], ["H", "4e", 0.2226, 0.1898, 0.5787], ["H", "4e", 0.2101, 0.5726, 0.9396], ["H", "4e", 0.2409, 0.0834, 0.7394], ["H", "4e", 0.2751, 0.6429, 0.1169], ["H", "4e", 0.3623, 0.1057, 0.4138], ["H", "4e", 0.3768, 0.662, 0.8198], ["H", "4e", 0.4194, 0.1696, 0.6879], ["H", "4e", 0.4467, 0.7186, 0.998], ["H", "4e", 0.4703, 0.5195, 0.2209], ["Pb", "2a", 0, 0, 0], ["C", "4e", 0.2667, 0.5425, 0.0411], ["C", "4e", 0.3781, 0.0111, 0.4972], ["C", "4e", 0.4329, 0.6212, 0.9181], ["C", "4e", 0.4563, 0.0713, 0.6335], ["I", "4e", -0.0032, 0.6854, 0.187], ["I", "4e", 0.2687, 0.0229, 0.0268]], "relaxed_in": "r²SCAN+rVV10", "starting_structure": "a measured one from the Crystallography Open Database"}, "ground_state": {"method": "r²SCAN+rVV10", "program": "our DFT code", "energy_above_hull_meV_per_atom": 44, "magnetic_order": "none"}, "notes_on_the_results": {"notes": ["The remaining notes are on the crystal's structure and ground state.", "The ground state's band edges weren't searched for again with spin–orbit coupling, so its gap with that may be too wide."]}, "run_times": {"this_property": ["Our DFT code, r²SCAN+rVV10 single point with Bader charges (70 atoms, 48 k-points): 44 s on 16 vCPUs (AMD EPYC)."]}}